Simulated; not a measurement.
{"formula": "CrV2O4", "space_group": "I4_1/a", "property": "band gap and magnetic moments under pressure", "method": {"name": "r²SCAN+U (U = 1 eV on Cr and 1 eV on V), from cells of slightly less and more volume with the shape and atoms relaxed, at 0 K", "program": "dft", "known_error": "In our tests of r²SCAN on nine mostly stiff crystals without moments, the gap's dE/d ln V was on average 1.0 eV from the measured one and its dE/dP 7 meV per GPa, though a soft crystal's error per GPa can be many times that, and those tests say nothing of a magnet's slopes."}, "notes": ["The remaining notes are on the crystal's structure and ground state.", "In our tests on oxides, the gap in r²SCAN with a U missed measured ones by 0.5 eV on average, and was about as often too wide as too narrow.", "r²SCAN+U can choose the wrong magnetic order, or give one to a crystal that really has none.", "With a U, an order of the d orbitals can distort a crystal far more than it really does."], "caution": "Some of these results are doubtful; see the notes after them.", "structure": {"origin_choice": 2, "cell": {"a": 6.314, "c": 7.484}, "sites": [["Cr", "4a", 0, 0.25, 0.125], ["V", "8d", 0, 0, 0.5], ["O", "16f", 0.0067, 0.044, 0.7653]], "relaxed_in": "r²SCAN+U (U = 1 eV on Cr and 1 eV on V)", "starting_structure": "a calculated one from the Open Quantum Materials Database"}, "values": {"gap_slope_with_pressure_meV_per_GPa": -3.7, "gap_slope_with_log_volume_eV": 0.53, "least_direct_gap_slope_with_log_volume_eV": 0.11, "log_moment_slope_with_log_volume": 0.06, "hydrostatic_bulk_modulus_GPa": 143}, "ground_state": {"method": "r²SCAN+U", "program": "dft", "energy_above_hull_meV_per_atom": 94, "band_gap_eV": 0.58, "magnetic_order": "ferromagnetic"}, "notes_on_the_results": {"notes": ["With 2% less and more volume (steps of 0.02 in ln V), and the shape and atoms relaxed, in the same magnetic order, the pressure changes by +2.95 and −2.76 GPa, which is a bulk modulus of 143 GPa. Each 1% of volume changes a by 0.14% and c by 0.73%.", "The r²SCAN+U gap changes by −9 meV when squeezed and by +12 meV when stretched, so dE/d ln V is 0.53 eV and dE/dP is −3.7 meV per GPa.", "The least direct gap changes by −1 meV when squeezed and by +4 meV when stretched, so its dE/d ln V is 0.11 eV and its dE/dP is −0.8 meV per GPa. The two sides differ, so that slope is rough.", "The integral of the spin density's size, which is 1.16 μB per atom, changes by −0.11% when squeezed and by +0.12% when stretched, so d ln m/d ln V is 0.06. The net moment doesn't change.", "A slope of under 1 eV in the volume is within the method's error, so even its sign is unsure.", "The remaining notes are on the crystal's structure and ground state.", "The crystal's structure is within 0.1 Å of space group I4_1/amd.", "The crystal's relaxation began in space group I4_1/amd with 14 atoms in the primitive cell, and didn't keep that symmetry.", "Another structure of this formula, one built by analogy in space group Imma, lies 62 meV per atom below the crystal.", "The lowest calculated mixture of competing phases rests on the fitted energy of Cr, with which that metal's compounds are usually off by 0.1 eV for each of its atoms, and seldom by over 0.3. Alloys and other metal-rich compounds of Cr are left out in r²SCAN+U, and one of them might lower the mixture."]}, "run_times": {"this_property": ["r²SCAN+U relaxation in a fixed cell, 5 runs (14 atoms, 288 k-points, spin-polarised): from 5 s (1 step) to 66 s (4 steps) on 16 vCPUs, summing to 2.0 min.", "r²SCAN+U single point with band energies, 3 runs (14 atoms, 288 k-points, bands at 50 k-points, spin-polarised): 6 to 22 s each on 16 vCPUs, summing to 45 s.", "Together these used 44 vCPU-minutes."]}}